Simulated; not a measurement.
{"formula": "FeCO3", "space_group": "C2/c", "property": "lattice thermal conductivity", "of": {"temperature_K": 300}, "method": {"name": "the phonons' Boltzmann equation with three-phonon, four-phonon and isotope scattering but none by spins, and wave-like tunnelling between branches, on forces from r²SCAN+U", "program": "The DFT code, phono3py 4.13 and FourPhonon 1.3, with our own scripts for the force constants", "known_error": "In our test of r²SCAN near 300 K on 44 crystals that are bonded in three dimensions, it lay typically 13% above single crystals' measured values and 50% above polycrystals', and one in ten was off by a factor of 2. None of those was a metal or a magnet, or held hydrogen."}, "notes": ["Those differ slightly, which adds to the error of any difference between the runs, and can by itself fail a check.", "The conductivity is a mean over directions, for the perfect lattice as it is at 0 K, whether or not that survives to this temperature.", "The force constants were fitted to the forces in 142 randomly displaced supercells, with Born charges found by perturbation theory with PBEsol+U, on the crystal as relaxed in that, with a U of 3.5 eV on Fe.", "The forces are those of the antiferromagnetic state that was calculated, at 0 K. Heat that the spins carry is left out, and so is their scattering of phonons. That scattering would lower the lattice's part, above all where the spins are disordered. In our test at 300 K, MnF₂, MnO and MnTe, and NiO and Fe₂O₃ with a U, came out at 0.7 to 1.4 times their measured conductivities, but Cr₂O₃ at 3.4 times.", "The strongest bonds set the cubic forces' share, which says little of a loosely held atom.", "The carriers' medians are weighted by the heat that each mode carries, and that of the free path needn't be the product of the other two. These medians follow whichever modes still carry the heat, so more scattering can raise them.", "Branches are counted from the lowest at each wavevector.", "The phonons' mesh has 990 wavevectors, and a listed mode's share of the heat is that of all its equivalent wavevectors together. The modes nearest Γ also stand for the longer waves that the mesh misses, so their shares, and those of the lowest frequencies, depend on the mesh.", "Tunnelling between branches is in the conductivity, and is left out of the shares of the heat and of the medians.", "The grains' walls are taken to scatter every phonon. The values by axis within one grain have the bulk crystal's tunnelling.", "An element's sites are numbered in the order in which the structure lists them.", "The heat capacity and the diffusivity too are the vibrations' alone.", "Wavevectors q are in the reciprocal axes of the conventional cell.", "The remaining notes are on the crystal's structure and ground state.", "In our tests on oxides, the gap in r²SCAN with a U missed measured ones by 0.5 eV on average, and was about as often too wide as too narrow.", "r²SCAN+U can choose the wrong magnetic order, or give one to a crystal that really has none.", "With a U, an order of the d orbitals can distort a crystal far more than it really does."], "values": {"conductivity_W_per_m_K": 7.3, "conductivity_by_axis_W_per_m_K": {"a": 7.8, "b": 7.2, "c": 7.3}, "principal_conductivities_W_per_m_K": [7.0, 7.2, 7.9], "isotopically_pure_conductivity_W_per_m_K": 7.4, "conductivity_in_100_nm_grains_W_per_m_K": 6.0, "conductivity_by_axis_within_one_100_nm_grain_W_per_m_K": {"a": 6.5, "b": 6.0, "c": 5.9}, "frequency_below_which_heat_is_carried_in_100_nm_grains_cm-1": {"50%": 119, "90%": 237}, "percent_of_heat_by_the_lowest_three_branches_in_100_nm_grains": 65, "lattice_thermal_diffusivity_mm2_per_s": 2.8, "isochoric_heat_capacity_MJ_per_m3_K": 2.65, "heat_carriers": {"median_free_path_nm": 12, "median_speed_km_per_s": 3.1, "median_lifetime_ps": 3.6, "percent_of_heat_capacity_that_carries_half_the_heat": 3.5}, "frequency_below_which_heat_is_carried_cm-1": {"50%": 106, "90%": 226}, "percent_of_heat_by_frequency_cm-1": {"0 to 50": 18, "50 to 100": 27, "100 to 150": 26, "150 to 200": 14, "200 to 250": 8, "250 to 300": 3, "over 300": 4}, "percent_of_heat_by_branch": {"1": 27, "2": 20, "3": 23, "4": 6, "5": 4, "6": 2, "7 to 30": 17}, "modes_that_carry_the_most_heat": [{"branch": 3, "at": "q = (0, 0, 1/9)", "equivalent_wavevectors": 2, "frequency_cm-1": 43, "speed_km_per_s": 5.9, "lifetime_ps": 42, "percent_of_heat": 3.1}, {"branch": 1, "at": "q = (0, 1/11, 1/9)", "equivalent_wavevectors": 4, "frequency_cm-1": 33, "speed_km_per_s": 3.6, "lifetime_ps": 35, "percent_of_heat": 1.7}, {"branch": 3, "at": "q = (1/5, 0, 0)", "equivalent_wavevectors": 2, "frequency_cm-1": 63, "speed_km_per_s": 6.9, "lifetime_ps": 12, "percent_of_heat": 1.4}, {"branch": 3, "at": "q = (0, 1/11, 0)", "equivalent_wavevectors": 2, "frequency_cm-1": 47, "speed_km_per_s": 7.2, "lifetime_ps": 14, "percent_of_heat": 1.3}, {"branch": 3, "at": "q = (1/5, 1/11, −1/9)", "equivalent_wavevectors": 4, "frequency_cm-1": 80, "speed_km_per_s": 7.2, "lifetime_ps": 5.7, "percent_of_heat": 1.2}, {"branch": 3, "at": "q = (0, 1/11, 1/9)", "equivalent_wavevectors": 4, "frequency_cm-1": 64, "speed_km_per_s": 6.7, "lifetime_ps": 6.9, "percent_of_heat": 1.1}, {"branch": 3, "at": "q = (1/5, 0, −1/9)", "equivalent_wavevectors": 2, "frequency_cm-1": 69, "speed_km_per_s": 7.6, "lifetime_ps": 6.8, "percent_of_heat": 1.0}, {"branch": 2, "at": "q = (0, 1/11, 1/9)", "equivalent_wavevectors": 4, "frequency_cm-1": 34, "speed_km_per_s": 4.3, "lifetime_ps": 14, "percent_of_heat": 1.0}], "heat_capacity_weighted_anharmonic_linewidth_percent_of_frequency": 1.6, "cubic_forces_at_classical_thermal_displacements_percent_of_harmonic": 13, "four_phonon_percent_of_heat_carrying_phonons_scattering": 8, "tunnelling_percent_of_conductivity": 5}, "measured": ["Measured on FeCO3 (siderite, R-3c): thermal conductivity 3 W/(m K) (polycrystal, 298 K).", "Measured on FeCO3 (siderite, R-3c): thermal conductivity 3.01 W/(m K) (293 K).", "Measured on FeCO3 (siderite, R-3c): thermal conductivity 3 W/(m K) (298 K, average of literature measurements, mostly 20-35 C)."], "structure": {"cell": {"a": 8.058, "b": 4.747, "c": 5.788, "beta": 117.78}, "sites": [["Fe", "4c", 0.25, 0.25, 0], ["C", "4e", 0, 0.2476, 0.25], ["O", "4e", 0, 0.9765, 0.25], ["O", "8f", 0.1376, 0.3827, 0.2484]], "relaxed_in": "r²SCAN+U (U = 2.5 eV on Fe)", "starting_structure": "a measured one from the Crystallography Open Database"}, "ground_state": {"method": "r²SCAN+U", "program": "dft", "energy_above_hull_meV_per_atom": 0, "magnetic_order": "antiferromagnetic"}, "notes_on_the_results": {"notes": ["The direction of the lowest principal value lies 12° from the normal to a and b.", "The conductivity would be 9% higher without four-phonon scattering, and 1% higher in the relaxation-time approximation.", "Our own correction for the longest sound waves, which phono3py's mesh samples poorly, gives 8% of the conductivity.", "Tunnelling isn't calculated again for the mean values without four-phonon scattering, with one isotope of each element and in grains, but is held at 0.38 W/(m K).", "By the fitted force constants, the lowest optical mode at Γ is 172 cm⁻¹, moving the atoms mostly along a, with 84% of its kinetic energy on O (55% on O2 and 29% on O1) and 16% on C; and the lowest mode of the waves that double the cell, at q = (0, 0, 1/2), is 98 cm⁻¹, with 45% of its kinetic energy on O (29% on O2 and 16% on O1), 44% on Fe and 11% on C. But a separate calculation by frozen waves gave 131 cm⁻¹ for the lowest optical mode at Γ and 71 cm⁻¹ for the lowest mode of the waves that double the cell. So at least one of the two calculations is off there, and the conductivity may be too.", "A separate calculation of its harmonic spectrum, by frozen waves, found no imaginary mode at its own wavevectors.", "The remaining notes are on the crystal's structure and ground state.", "The crystal's relaxation began in space group R-3c with 10 atoms in the primitive cell, and didn't keep that symmetry."]}, "run_times": {"this_property": ["Drawing of randomly displaced supercells: 2 s on 4 vCPUs (Intel Xeon).", "r²SCAN+U single point, 108 runs (spin-polarised): from 23 s (40 atoms, 12 k-points) to 2.9 min (50 atoms, 12 k-points) on 16 vCPUs (AMD EPYC), summing to 2.0 h.", "r²SCAN+U single point, 22 runs (30 atoms, spin-polarised): from 50 s (9 k-points) to 3.0 min (12 k-points) on 4 vCPUs (AMD EPYC), summing to 31 min.", "r²SCAN+U single point, 14 runs (spin-polarised): from 3.8 min (40 atoms, 9 k-points) to 11 min (50 atoms, 12 k-points) on 16 vCPUs (AMD EPYC), summing to 97 min.", "r²SCAN+U single point, 2 runs (30 atoms, 12 k-points, spin-polarised): 7.3 to 9.0 min each on 4 vCPUs (AMD EPYC).", "PBEsol+U single point, 4 runs (10 atoms, spin-polarised): from 6 s (60 k-points, light settings) to 25 s (100 k-points) on 4 vCPUs (AMD EPYC), summing to 47 s.", "PBEsol+U search for the lowest filling of the orbitals, 2 runs (10 atoms, 3×3×3 k-mesh, spin-polarised, light settings): 6 to 44 s each on 4 vCPUs (AMD EPYC).", "PBEsol+U relaxation, 2 runs (10 atoms, spin-polarised): 15 s (100 k-points, 8 steps) and 20 s (432 k-points, 2 steps) on 16 vCPUs (AMD EPYC).", "PBEsol+U single point with band energies, 3 runs (10 atoms, 432 k-points, spin-polarised): from 9 s (bands at 15 k-points) to 17 s (bands at 341 k-points) on 16 vCPUs (AMD EPYC), summing to 37 s.", "PBEsol+U DFPT permittivity and Born charges with their ground state (10 atoms, 168 k-points, spin-polarised): 1.7 min on 16 vCPUs (AMD EPYC).", "phono3py and FourPhonon, phonon Boltzmann transport with three-phonon scattering and randomly sampled four-phonon processes, after a fit of force constants to given forces (10 atoms, 990 three-phonon q-points): 5.3 min on 16 vCPUs (AMD EPYC).", "Together these used 64 vCPU-hours."]}}